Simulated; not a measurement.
{"formula": "Pd8InSn2", "space_group": "C2/m", "property": "Mössbauer parameters", "of": {"nucleus": "119Sn"}, "method": {"name": "r²SCAN", "program": "dft", "known_error": "In our tests its isomer shifts missed 27 measured ones by 0.12 mm/s on average, and its splittings were typically a quarter off, and too large for tin(II)."}, "notes": ["The parameters are for atoms at rest. Velocities are for the γ ray of 23.87 keV. The splitting has the sign of eQVzz, for the excited level's tabulated quadrupole moment Q of −132 mb (Stone, IAEA, INDC(NDS)-0833, 2021).", "The isomer shift is against CaSnO₃ or SnO₂, from the density at the nucleus by a straight line that is fitted to the measured shifts of 27 sites. How well it ranks similar crystals hasn't been tested.", "Spin–orbit coupling is left out, which can move the gradients at and beside In and Sn. In our tests it moved some heavy elements' by next to nothing, and Bi's in Bi₂Se₃ by over half.", "Where the asymmetry is near 1, the signs and Vzz's axis say little."], "structure": {"cell": {"a": 14.47, "b": 4.11, "c": 6.396, "beta": 108.43}, "sites": [["Pd", "4i", 0.0925, 0, 0.4608], ["Pd", "4i", 0.1746, 0, 0.9227], ["Pd", "4i", 0.3461, 0, 0.7799], ["Pd", "4i", 0.4648, 0, 0.2642], ["In", "2a", 0, 0, 0], ["Sn", "4i", 0.2911, 0, 0.3336]], "relaxed_in": "r²SCAN", "starting_structure": "a calculated one from the Alexandria database"}, "values": {"sites": {"Sn": {"isomer_shift_mm_per_s": 1.57, "quadrupole_splitting_mm_per_s": -0.86, "Vzz_1e21_V_per_m2": 9.18, "asymmetry": 0.91, "Vzz_axis": "at 80° to its shortest bond (to Pd)"}}}, "ground_state": {"method": "r²SCAN", "program": "dft", "energy_above_hull_meV_per_atom": 54, "magnetic_order": "none"}, "notes_on_the_results": {"notes": ["By Löwdin's projections, Sn's valence shell holds 1.34 s and 2.58 p electrons, of which the p orbital along the axis of Vzz holds 0.80 electrons, and the two across it 0.89 each on average. These counts move charge from anions to cations, so they compare only between sites with like neighbours, and to about 0.03 electron. In our tests an imbalance of under 0.2 electron followed the gradient poorly. In a few test crystals an s electron was worth about +3.6 mm/s of shift, and a p electron −0.4.", "The remaining notes are on the crystal's structure and ground state.", "Another structure of this formula, one from Alexandria in space group Immm, lies 28 meV per atom below the crystal."]}, "run_times": {"this_property": ["r²SCAN single point with electric field gradients, 2 runs (11 atoms): 21 s (512 k-points) and 42 s (1,152 k-points) on 16 vCPUs (Intel Xeon).", "r²SCAN single point (11 atoms, 512 k-points): 47 s on 16 vCPUs (Intel Xeon).", "Together these used 29 vCPU-minutes."]}}